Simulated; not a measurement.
{"formula": "Cu2InAlS4", "space_group": "I-4", "property": "Bader charges", "method": {"name": "r²SCAN, with Bader's analysis of the density", "program": "our DFT code", "known_error": "In our tests on over 100 crystals, our DFT code's and VASP's mean charges of an element differed by 0.01 e in the median, and by about 0.3 e at most, in perchlorates, where our DFT code's match a calculation with all the electrons."}, "notes": ["A Bader charge is not an oxidation state: in a salt it's usually smaller, and in an alloy it also counts how the atoms share the space.", "Our own script averages the atoms' charges, and gives any maximum of the density on a bond between two like atoms of a non-metal or metalloid to those atoms.", "The remaining notes are on the crystal's structure and ground state.", "r²SCAN puts Cu's and Ag's filled d levels too high, so such a compound's gap is typically 0.6 to 1.1 eV too narrow, and can close."], "structure": {"cell": {"a": 5.406, "c": 10.805}, "sites": [["Cu", "2a", 0, 0, 0], ["Cu", "2c", 0, 0.5, 0.25], ["In", "2b", 0, 0, 0.5], ["Al", "2d", 0, 0.5, 0.75], ["S", "8g", 0.2319, 0.2399, 0.8674]], "relaxed_in": "r²SCAN", "starting_structure": "a calculated one from the Materials Project"}, "values": {"mean_charges_e": {"Cu": 0.53, "In": 1.33, "Al": 2.33, "S": -1.18}, "mean_basin_volumes_Å3": {"Cu": 14.1, "In": 18.2, "Al": 5.4, "S": 26.6}}, "ground_state": {"method": "r²SCAN", "program": "our DFT code", "energy_above_hull_meV_per_atom": 5, "magnetic_order": "none"}, "run_times": {"this_property": ["Our DFT code, r²SCAN single point with Bader charges (8 atoms, 245 k-points): 15 s on 4 vCPUs (AMD EPYC)."]}}